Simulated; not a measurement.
{"series": "Wet etching of Si(NH₂)F₂–NH₂, with 3 further water molecules", "what_changes": "the etchant", "about": "These values are gathered from the members' own records, and the series may have further members that aren't given here. A pair of members is compared in the methods that have both. The methods disagree on it if two put it in opposite orders, each by more than any stated margin, and it's otherwise too close to tell if one is within that margin. Signs are counted likewise. A percentage is null where the mean size is within the margin. Agreement between methods doesn't show that they're right.", "quantities": [{"quantity": "the free-energy barrier at 25 °C, in kJ/mol, as the largest rise from the separate reactants, their complex or an intermediate", "methods_and_checks": ["Each cluster is a free molecule, whose name gives the bond that breaks after a dash, or as atoms 1 and 2 of its SMILES, and one step's rate isn't a film's etch rate. The functionals' values are def2-TZVPD single points by PySCF 2.15.1, in SMD water unless another continuum is named, on B3LYP-D4's structures, which a learned potential proposed, and with B3LYP-D4's vibrations. Any CCSD(T) is Psi4 1.11's DLPNO, with MP2's correction to the basis limit and ωB97M-V's solvation. The separate reactants are the cluster alone, and the etchant with its waters, each at 1 mol/L but for water, which is pure. Every method's barrier is along the path whose top is the lowest found by ωB97M-V, though it may start from a minimum beside that path, and every method's highest free energy is on that same path, which needn't be the lowest by the other methods. These calculations missed their check against measurements. ωB97M-V's barriers are 13 kJ/mol (17%) off on average for molecules in water, and order 49 of 53 clearly different pairs rightly, but its differences are about as far off as the measured ones are large. Against films' etch rates it's 27 kJ/mol (30%) off for Si, Ge and their compounds, and 44 (54%) too low for metals' oxides. It orders only 24 of 35 clear pairs of films rightly, and wrongly makes nitride faster than silica in dilute HF, and Ge slower than Si in H₂O₂.", {"for": ["OH⁻", "H₃O⁺ (hydrolysis)", "water, helped by H₃PO₄"], "about": "Water's own path also runs in such a bath, so a barrier above water's doesn't mean that this etchant slows the step."}, {"for": ["HF with H₃O⁺"], "about": "The etchant's parts start together, and the cost of bringing them together from a dilute bath is left out."}], "members": [{"member": "water", "note": "Associative.", "ωB97M-V": 41.2, "PBE0-D3(BJ)": 34.5, "r²SCAN-D4": 27.6, "LC-ωPBE-D3(BJ)": 38.8, "CCSD(T)": 49.7, "ωB97M-V in C-PCM": 48.1}, {"member": "OH⁻", "note": "Associative.", "ωB97M-V": 42.3, "PBE0-D3(BJ)": 43.9, "r²SCAN-D4": 39.6, "LC-ωPBE-D3(BJ)": 48.5, "CCSD(T)": 45.6, "ωB97M-V in C-PCM": 41.6}, {"member": "H₃O⁺ (hydrolysis)", "note": "Associative. Its record lists a doubt.", "ωB97M-V": 58.5, "PBE0-D3(BJ)": 59.8, "r²SCAN-D4": 57.0, "LC-ωPBE-D3(BJ)": 64.7, "CCSD(T)": 61.5, "ωB97M-V in C-PCM": 67.5}, {"member": "HF", "note": "Associative.", "ωB97M-V": 52.5, "PBE0-D3(BJ)": 53.3, "r²SCAN-D4": 54.1, "LC-ωPBE-D3(BJ)": 58.3, "CCSD(T)": 52.6, "ωB97M-V in C-PCM": 49.8}, {"member": "F⁻", "note": "Associative.", "ωB97M-V": 53.1, "PBE0-D3(BJ)": 53.8, "r²SCAN-D4": 47.6, "LC-ωPBE-D3(BJ)": 50.6, "CCSD(T)": 61.5, "ωB97M-V in C-PCM": 52.0}, {"member": "HF₂⁻", "note": "Associative.", "ωB97M-V": 49.4, "PBE0-D3(BJ)": 45.6, "r²SCAN-D4": 41.9, "LC-ωPBE-D3(BJ)": 53.4, "CCSD(T)": 55.1, "ωB97M-V in C-PCM": 49.9}, {"member": "HF with H₃O⁺", "note": "Associative. Its zero leaves out the coming together of HF and H₃O⁺ from a dilute bath, whose free energy is +21 kJ/mol by ωB97M-V at 1 mol/L, from three waters round each.", "ωB97M-V": 76.2, "PBE0-D3(BJ)": 74.0, "r²SCAN-D4": 72.6, "LC-ωPBE-D3(BJ)": 81.3, "CCSD(T)": 78.3, "ωB97M-V in C-PCM": 84.7}, {"member": "H₃PO₄", "note": "Associative.", "ωB97M-V": 54.6, "PBE0-D3(BJ)": 57.8, "r²SCAN-D4": 56.5, "LC-ωPBE-D3(BJ)": 61.3, "ωB97M-V in C-PCM": 59.6}, {"member": "water, helped by H₃PO₄", "note": "Associative.", "ωB97M-V": 62.1, "PBE0-D3(BJ)": 67.6, "r²SCAN-D4": 62.3, "LC-ωPBE-D3(BJ)": 71.5, "ωB97M-V in C-PCM": 65.7}], "agreement": {"margin": 4.0, "all methods": {"on_each_member's_sign": {"agree": 9, "disagree": 0}, "on_each_pair's_order": {"agree": 21, "disagree": 2, "too_close_to_tell": 13}}, "PBE0-D3(BJ) against ωB97M-V": {"on_each_member's_sign": {"agree": 9, "disagree": 0}, "on_each_pair's_order": {"agree": 27, "disagree": 0, "too_close_to_tell": 9}, "mean_difference": 0.0444, "mean_absolute_difference_as_percent_of_the_mean_size": 5.3, "mean_absolute_difference_in_changes_between_members_as_percent_of_their_mean_size": 35.5}, "r²SCAN-D4 against ωB97M-V": {"on_each_member's_sign": {"agree": 9, "disagree": 0}, "on_each_pair's_order": {"agree": 26, "disagree": 0, "too_close_to_tell": 10}, "mean_difference": -3.41, "mean_absolute_difference_as_percent_of_the_mean_size": 7.8, "mean_absolute_difference_in_changes_between_members_as_percent_of_their_mean_size": 46.8}, "LC-ωPBE-D3(BJ) against ωB97M-V": {"on_each_member's_sign": {"agree": 9, "disagree": 0}, "on_each_pair's_order": {"agree": 27, "disagree": 0, "too_close_to_tell": 9}, "mean_difference": 4.28, "mean_absolute_difference_as_percent_of_the_mean_size": 9.9, "mean_absolute_difference_in_changes_between_members_as_percent_of_their_mean_size": 36.6}, "ωB97M-V in C-PCM against ωB97M-V": {"on_each_member's_sign": {"agree": 9, "disagree": 0}, "on_each_pair's_order": {"agree": 25, "disagree": 0, "too_close_to_tell": 11}, "mean_difference": 3.22, "mean_absolute_difference_as_percent_of_the_mean_size": 7.8, "mean_absolute_difference_in_changes_between_members_as_percent_of_their_mean_size": 43.4}, "CCSD(T) against ωB97M-V": {"on_each_member's_sign": {"agree": 7, "disagree": 0}, "on_each_pair's_order": {"agree": 15, "disagree": 0, "too_close_to_tell": 6}, "mean_difference": 4.44, "mean_absolute_difference_as_percent_of_the_mean_size": 8.3, "mean_absolute_difference_in_changes_between_members_as_percent_of_their_mean_size": 28.7}}}, {"quantity": "the path's highest free energy above the separate reactants at 25 °C, in kJ/mol", "methods_and_checks": ["Each cluster is a free molecule, whose name gives the bond that breaks after a dash, or as atoms 1 and 2 of its SMILES, and one step's rate isn't a film's etch rate. The functionals' values are def2-TZVPD single points by PySCF 2.15.1, in SMD water unless another continuum is named, on B3LYP-D4's structures, which a learned potential proposed, and with B3LYP-D4's vibrations. Any CCSD(T) is Psi4 1.11's DLPNO, with MP2's correction to the basis limit and ωB97M-V's solvation. The separate reactants are the cluster alone, and the etchant with its waters, each at 1 mol/L but for water, which is pure. Every method's barrier is along the path whose top is the lowest found by ωB97M-V, though it may start from a minimum beside that path, and every method's highest free energy is on that same path, which needn't be the lowest by the other methods. These calculations missed their check against measurements. ωB97M-V's barriers are 13 kJ/mol (17%) off on average for molecules in water, and order 49 of 53 clearly different pairs rightly, but its differences are about as far off as the measured ones are large. Against films' etch rates it's 27 kJ/mol (30%) off for Si, Ge and their compounds, and 44 (54%) too low for metals' oxides. It orders only 24 of 35 clear pairs of films rightly, and wrongly makes nitride faster than silica in dilute HF, and Ge slower than Si in H₂O₂.", {"for": ["OH⁻", "H₃O⁺ (hydrolysis)", "water, helped by H₃PO₄"], "about": "Water's own path also runs in such a bath, so a barrier above water's doesn't mean that this etchant slows the step."}, {"for": ["HF with H₃O⁺"], "about": "The etchant's parts start together, and the cost of bringing them together from a dilute bath is left out."}], "members": [{"member": "water", "ωB97M-V": 41.2, "PBE0-D3(BJ)": 34.5, "r²SCAN-D4": 27.6, "LC-ωPBE-D3(BJ)": 38.8, "CCSD(T)": 49.7, "ωB97M-V in C-PCM": 48.1}, {"member": "OH⁻", "ωB97M-V": 42.3, "PBE0-D3(BJ)": 43.9, "r²SCAN-D4": 39.6, "LC-ωPBE-D3(BJ)": 48.5, "CCSD(T)": 45.6, "ωB97M-V in C-PCM": 41.6}, {"member": "H₃O⁺ (hydrolysis)", "ωB97M-V": 31.8, "PBE0-D3(BJ)": 25.4, "r²SCAN-D4": 25.6, "LC-ωPBE-D3(BJ)": 32.7, "CCSD(T)": 31.1, "ωB97M-V in C-PCM": 25.9}, {"member": "HF", "ωB97M-V": 38.2, "PBE0-D3(BJ)": 34.3, "r²SCAN-D4": 33.3, "LC-ωPBE-D3(BJ)": 40.1, "CCSD(T)": 40.7, "ωB97M-V in C-PCM": 38.3}, {"member": "F⁻", "ωB97M-V": 53.1, "PBE0-D3(BJ)": 46.3, "r²SCAN-D4": 40.2, "LC-ωPBE-D3(BJ)": 50.6, "CCSD(T)": 61.5, "ωB97M-V in C-PCM": 48.4}, {"member": "HF₂⁻", "ωB97M-V": 49.4, "PBE0-D3(BJ)": 45.6, "r²SCAN-D4": 41.9, "LC-ωPBE-D3(BJ)": 53.4, "CCSD(T)": 55.1, "ωB97M-V in C-PCM": 49.9}, {"member": "HF with H₃O⁺", "ωB97M-V": 9.8, "PBE0-D3(BJ)": 16.4, "r²SCAN-D4": 11.2, "LC-ωPBE-D3(BJ)": 14.8, "CCSD(T)": 10.4, "ωB97M-V in C-PCM": 8.9}, {"member": "H₃PO₄", "ωB97M-V": 28.4, "PBE0-D3(BJ)": 19.7, "r²SCAN-D4": 12.5, "LC-ωPBE-D3(BJ)": 25.9, "ωB97M-V in C-PCM": 32.2}, {"member": "water, helped by H₃PO₄", "ωB97M-V": 31.5, "PBE0-D3(BJ)": 20.6, "r²SCAN-D4": 16.9, "LC-ωPBE-D3(BJ)": 28.0, "ωB97M-V in C-PCM": 29.5}], "agreement": {"margin": 4.0, "all methods": {"on_each_member's_sign": {"agree": 9, "disagree": 0}, "on_each_pair's_order": {"agree": 23, "disagree": 3, "too_close_to_tell": 10}}, "PBE0-D3(BJ) against ωB97M-V": {"on_each_member's_sign": {"agree": 9, "disagree": 0}, "on_each_pair's_order": {"agree": 27, "disagree": 0, "too_close_to_tell": 9}, "mean_difference": -4.33, "mean_absolute_difference_as_percent_of_the_mean_size": 17.0, "mean_absolute_difference_in_changes_between_members_as_percent_of_their_mean_size": 41.1}, "r²SCAN-D4 against ωB97M-V": {"on_each_member's_sign": {"agree": 9, "disagree": 0}, "on_each_pair's_order": {"agree": 26, "disagree": 0, "too_close_to_tell": 10}, "mean_difference": -8.54, "mean_absolute_difference_as_percent_of_the_mean_size": 24.5, "mean_absolute_difference_in_changes_between_members_as_percent_of_their_mean_size": 48.3}, "LC-ωPBE-D3(BJ) against ωB97M-V": {"on_each_member's_sign": {"agree": 9, "disagree": 0}, "on_each_pair's_order": {"agree": 29, "disagree": 0, "too_close_to_tell": 7}, "mean_difference": 0.789, "mean_absolute_difference_as_percent_of_the_mean_size": 8.9, "mean_absolute_difference_in_changes_between_members_as_percent_of_their_mean_size": 29.4}, "ωB97M-V in C-PCM against ωB97M-V": {"on_each_member's_sign": {"agree": 9, "disagree": 0}, "on_each_pair's_order": {"agree": 27, "disagree": 0, "too_close_to_tell": 9}, "mean_difference": -0.322, "mean_absolute_difference_as_percent_of_the_mean_size": 7.8, "mean_absolute_difference_in_changes_between_members_as_percent_of_their_mean_size": 31.0}, "CCSD(T) against ωB97M-V": {"on_each_member's_sign": {"agree": 7, "disagree": 0}, "on_each_pair's_order": {"agree": 18, "disagree": 0, "too_close_to_tell": 3}, "mean_difference": 4.04, "mean_absolute_difference_as_percent_of_the_mean_size": 11.2, "mean_absolute_difference_in_changes_between_members_as_percent_of_their_mean_size": 27.4}}}, {"quantity": "the free energy of the whole reaction with the neutral reagent, between separate molecules with no explicit water at 25 °C, in kJ/mol", "methods_and_checks": ["Each cluster is a free molecule, whose name gives the bond that breaks after a dash, or as atoms 1 and 2 of its SMILES, and one step's rate isn't a film's etch rate. The functionals' values are def2-TZVPD single points by PySCF 2.15.1, in SMD water unless another continuum is named, on B3LYP-D4's structures, which a learned potential proposed, and with B3LYP-D4's vibrations. Any CCSD(T) is Psi4 1.11's DLPNO, with MP2's correction to the basis limit and ωB97M-V's solvation. The separate reactants are the cluster alone, and the etchant with its waters, each at 1 mol/L but for water, which is pure.", "Against eight measured equilibria, ωB97M-V's net reactions are 28 kJ/mol (109%) too favourable for the four in which HF replaces a borate's OH, and 6 (47%) off on average for the rest.", {"for": ["HF"], "about": "Against the NBS tables (Wagman et al., J. Phys. Chem. Ref. Data 11, Suppl. 2, 1982), ωB97M-V in SMD hydrates a lone HF 14 kJ/mol (43%) too weakly, and a water 4 kJ/mol (16%) too strongly, which by itself makes the side with HF too high."}], "members": [{"member": "water", "ωB97M-V": -37.9, "PBE0-D3(BJ)": -35.7, "r²SCAN-D4": -40.7, "LC-ωPBE-D3(BJ)": -34.4, "CCSD(T)": -38.5, "ωB97M-V in C-PCM": -43.6}, {"member": "HF", "ωB97M-V": -63.4, "PBE0-D3(BJ)": -60.2, "r²SCAN-D4": -68.9, "LC-ωPBE-D3(BJ)": -58.2, "CCSD(T)": -66.0, "ωB97M-V in C-PCM": -66.0}, {"member": "H₃PO₄", "ωB97M-V": -24.5, "PBE0-D3(BJ)": -23.0, "r²SCAN-D4": -26.8, "LC-ωPBE-D3(BJ)": -22.9, "CCSD(T)": -27.3, "ωB97M-V in C-PCM": -29.1}], "agreement": {"margin": 4.0, "all methods": {"on_each_member's_sign": {"agree": 3, "disagree": 0}, "on_each_pair's_order": {"agree": 3, "disagree": 0}}, "PBE0-D3(BJ) against ωB97M-V": {"on_each_member's_sign": {"agree": 3, "disagree": 0}, "on_each_pair's_order": {"agree": 3, "disagree": 0}, "mean_difference": 2.3, "mean_absolute_difference_as_percent_of_the_mean_size": 5.5, "mean_absolute_difference_in_changes_between_members_as_percent_of_their_mean_size": 4.4}, "r²SCAN-D4 against ωB97M-V": {"on_each_member's_sign": {"agree": 3, "disagree": 0}, "on_each_pair's_order": {"agree": 3, "disagree": 0}, "mean_difference": -3.53, "mean_absolute_difference_as_percent_of_the_mean_size": 8.4, "mean_absolute_difference_in_changes_between_members_as_percent_of_their_mean_size": 8.2}, "LC-ωPBE-D3(BJ) against ωB97M-V": {"on_each_member's_sign": {"agree": 3, "disagree": 0}, "on_each_pair's_order": {"agree": 3, "disagree": 0}, "mean_difference": 3.43, "mean_absolute_difference_as_percent_of_the_mean_size": 8.2, "mean_absolute_difference_in_changes_between_members_as_percent_of_their_mean_size": 9.3}, "CCSD(T) against ωB97M-V": {"on_each_member's_sign": {"agree": 3, "disagree": 0}, "on_each_pair's_order": {"agree": 3, "disagree": 0}, "mean_difference": -2.0, "mean_absolute_difference_as_percent_of_the_mean_size": 4.8, "mean_absolute_difference_in_changes_between_members_as_percent_of_their_mean_size": 5.7}, "ωB97M-V in C-PCM against ωB97M-V": {"on_each_member's_sign": {"agree": 3, "disagree": 0}, "on_each_pair's_order": {"agree": 3, "disagree": 0}, "mean_difference": -4.3, "mean_absolute_difference_as_percent_of_the_mean_size": 10.3, "mean_absolute_difference_in_changes_between_members_as_percent_of_their_mean_size": 8.0}}}]}